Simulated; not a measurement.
{"formula": "TiV2PtN", "space_group": "P4/mmm", "property": "magnetic moments under pressure", "method": {"name": "r²SCAN, from cells of slightly less and more volume with the shape and atoms relaxed, at 0 K", "program": "dft", "known_error": "In our tests of r²SCAN on three strongly magnetic metals, the net moment's fall with pressure was within 12% of the measured one in two of them, but three times too small in YFe₂, and in 29 crystals whose d ln m/d ln V was 1 or more, another meta-GGA found no magnetic order in half, and typically differed by a factor of two in the rest."}, "notes": ["r²SCAN can give V, Cr or Mn moments that are too large, or that the real metal lacks, and may then make it far too soft. In one test, on ten metals in which a third or more of the atoms were of those elements and had at least 1 μB, three bulk moduli were 24 to 43% below the measured ones, and the rest within 18%.", "The values leave out spin–orbit coupling.", "The remaining notes are on the crystal's structure and ground state.", "r²SCAN can give a metal moments that are too large, or that the real one lacks, and can choose the wrong order."], "caution": "The crystal's structure or ground state is in some doubt; see the notes after the results.", "structure": {"cell": {"a": 3.931, "c": 4.123}, "sites": [["Ti", "1a", 0, 0, 0], ["V", "2e", 0, 0.5, 0.5], ["Pt", "1c", 0.5, 0.5, 0], ["N", "1b", 0, 0, 0.5]], "relaxed_in": "r²SCAN", "starting_structure": "a calculated one from the Alexandria database"}, "values": {"log_moment_slope_with_log_volume": 1.89, "hydrostatic_bulk_modulus_GPa": 218}, "ground_state": {"method": "r²SCAN", "program": "dft", "energy_above_hull_meV_per_atom": 0, "magnetic_order": "antiferromagnetic"}, "notes_on_the_results": {"notes": ["With 2% less and more volume (steps of 0.02 in ln V), and the shape and atoms relaxed, in the same magnetic order, the pressure changes by +4.56 and −4.15 GPa, which is a bulk modulus of 218 GPa. Each 1% of volume changes a by 0.33% and c by 0.34%.", "The integral of the spin density's size, which is 0.66 μB per atom, changes by −3.76% when squeezed and by +3.78% when stretched, so d ln m/d ln V is 1.89.", "The remaining notes are on the crystal's structure and ground state.", "In its magnetic order, a distortion shifts atoms by up to 0.02 Å, which is averaged out in the structure that is given."]}, "run_times": {"this_property": ["r²SCAN relaxation in a fixed cell, 5 runs (20 atoms, 350 k-points, spin-polarised, 3 steps): 37 to 52 s each on 16 vCPUs (AMD EPYC), summing to 3.6 min."]}}